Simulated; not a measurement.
{"formula": "PdScTeO6", "space_group": "P4_2nm", "property": "magnetic moments under pressure", "method": {"name": "r²SCAN, from cells of slightly less and more volume with the shape and atoms relaxed, at 0 K", "program": "dft", "known_error": "In our tests of r²SCAN on three strongly magnetic metals, the net moment's fall with pressure was within 12% of the measured one in two of them, but three times too small in YFe₂, and in 29 crystals whose d ln m/d ln V was 1 or more, another meta-GGA found no magnetic order in half, and typically differed by a factor of two in the rest."}, "notes": ["The values leave out spin–orbit coupling.", "The remaining notes are on the crystal's structure and ground state.", "Without a U, r²SCAN can turn an insulating oxide or halide with moments into a metal.", "r²SCAN can give a metal moments that are too large, or that the real one lacks, and can choose the wrong order."], "caution": "Some of these results are doubtful; see the notes after them.", "structure": {"cell": {"a": 4.727, "c": 9.415}, "sites": [["Pd", "2a", 0, 0, 0], ["Sc", "2a", 0, 0, 0.3268], ["Te", "2a", 0, 0, 0.6641], ["O", "4c", 0.188, 0.188, 0.8203], ["O", "4c", 0.1884, 0.1884, 0.5077], ["O", "4c", 0.2101, 0.2101, 0.1671]], "relaxed_in": "r²SCAN", "starting_structure": "a calculated one from the Alexandria database"}, "values": {"log_moment_slope_with_log_volume": -0.25, "hydrostatic_bulk_modulus_GPa": 172}, "ground_state": {"method": "r²SCAN", "program": "dft", "energy_above_hull_meV_per_atom": 52, "magnetic_order": "ferromagnetic", "kind_of_order_is_decided_in_this_method": false}, "notes_on_the_results": {"notes": ["With 2% less and more volume (steps of 0.02 in ln V), and the shape and atoms relaxed, in the same magnetic order, the pressure changes by +3.81 and −3.06 GPa, which is a bulk modulus of 172 GPa. Each 1% of volume changes a by 0.50% and c by 0.01%.", "The integral of the spin density's size, which is 0.12 μB per atom, changes by +0.44% when squeezed and by −0.57% when stretched, so d ln m/d ln V is −0.25. The net moment doesn't change.", "A small strain leads to a lower energy, so the structure may be unstable, and these results are for it with its symmetry kept.", "The remaining notes are on the crystal's structure and ground state.", "The magnetic order is undecided, since the lowest states are too close to rank with confidence."]}, "run_times": {"this_property": ["r²SCAN relaxation in a fixed cell, 7 runs (18 atoms, 432 k-points, spin-polarised): from 54 s (4 steps) to 2.5 min (5 steps) on 16 vCPUs (Intel Xeon), summing to 13 min."]}}